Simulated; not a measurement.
{"formula": "CsCl", "space_group": "Pm-3m", "property": "the optical frequencies, with the atoms that move in each", "method": {"name": "lattice dynamics at Γ, starting from the crystal as relaxed in revTPSS", "program": "VASP 6.6.1", "run_in": "revTPSS", "as_run": ["VASP calculated the vibrations at Γ from displacements in revTPSS, for the relaxed crystal."], "in_general": "The harmonic frequencies at the zone centre of the primitive cell are calculated in the ground state's own method and magnetic order, for a metal or an insulator. They leave out the longitudinal shift, anharmonicity and the rest of the zone, so they can't show that a crystal is stable. Against 15 or more crystals' measurements, r²SCAN's and HSE06's highest frequency was typically 2 or 3% off, more if soft. Our DFT code gives the force constants, or VASP the forces on displaced atoms, from which our own scripts take them. The scripts impose the crystal's symmetry and the acoustic sum rule, and find the modes."}, "notes": ["VASP calculated the vibrations at Γ from displacements in revTPSS, for the relaxed crystal."], "values": {"lowest_optical_vibration_at_Γ_in_cm⁻¹": 87, "highest_vibration_at_Γ_without_the_longitudinal_shift_in_cm⁻¹": 87}, "structure": {"cell": {"a": 4.149}, "sites": [["Cs", "1a", 0, 0, 0], ["Cl", "1b", 0.5, 0.5, 0.5]], "relaxed_in": "revTPSS", "starting_structure": "a measured one from the Crystallography Open Database"}, "notes_on_the_results": {"notes": ["Optical vibrations at Γ in cm⁻¹: 87 (×3). Its kinetic energy is 79% Cl and 21% Cs. In a polar crystal these are the transverse frequencies.", "Each element's frequency in cm⁻¹, if one of its atoms moved in every primitive cell, all in step, with the other atoms held, as a root mean square over sites and directions: Cs 40 and Cl 78. The root mean square of all the frequencies at Γ, with the three acoustic ones as zero, is 62 cm⁻¹."]}, "run_times": {"this_calculation": ["VASP, revTPSS forces in one displaced cell for Γ phonons, 2 runs (2 atoms, 128 k-points): 22 to 24 s each on 16 vCPUs."]}}